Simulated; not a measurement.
{"formula": "CaIn2S4", "space_group": "Cmcm", "property": "refractive index and optical absorption", "method": {"name": "r²SCAN by independent particles, moved to HSE06's gap, without excitons, local fields, phonons or spin–orbit coupling", "program": "dft", "known_error": "In our tests on 54 crystals with direct gaps over 1.2 eV, it missed the refractive index measured below the gap by 3% on average, while Abbe numbers were about a quarter too high, and absorption near the edge was often only half the measured."}, "notes": ["The onsets share the error of HSE06's gap. In our tests on 150 semiconductors to which it gave 1 to 4 eV, HSE06 missed the measured gap by 0.3 eV on average, and was up to about 1 eV too narrow in ionic ones.", "Coordinates of k are in the reciprocal axes of the conventional cell.", "The remaining notes are on the crystal's structure and ground state.", "The gap in r²SCAN is typically 20 to 30% too narrow, by our tests."], "caution": "Some of these results are doubtful; see the notes after them.", "structure": {"cell": {"a": 3.851, "b": 12.667, "c": 12.472}, "sites": [["Ca", "4c", 0, 0.1068, 0.25], ["In", "8f", 0, 0.3623, 0.069], ["S", "4a", 0, 0, 0], ["S", "4c", 0, 0.4503, 0.25], ["S", "8f", 0, 0.2773, 0.6156]], "relaxed_in": "r²SCAN", "starting_structure": "a calculated one from the Alexandria database"}, "values": {"refractive_index_at_long_wavelengths": 2.63, "electronic_permittivity": 6.92, "refractive_index_at_589_nm": 2.94, "refractive_index_at_589_nm_by_polarisation": {"along a": 3.02, "along b": 2.82, "along c": 2.98}, "birefringence_at_long_wavelengths": 0.068, "birefringence_at_589_nm": 0.201, "abbe_number": null, "onset_of_direct_absorption_at_1_per_μm_eV": 2.09, "onset_above_band_gap_eV": 0.4, "onset_of_direct_absorption_at_10_per_μm_eV": 3.02, "direct_absorption_at_589_nm_per_μm": 1.1, "efficiency_of_an_ideal_solar_cell_0.5_μm_thick_by_direct_absorption_percent": 16.8}, "ground_state": {"method": "r²SCAN", "program": "dft", "energy_above_hull_meV_per_atom": 27, "magnetic_order": "none"}, "notes_on_the_results": {"notes": ["Every transition is moved up by 0.44 eV, which makes the least direct gap 1.88 eV, as in HSE06. The band gap in HSE06 is 1.69 eV, and without phonons nothing is absorbed between the two.", "The transition across r²SCAN's least direct gap, at the zone-boundary point k = (0.5, 0.5, 0), is weak: its Kane energy 2|p|²/m is 0.09 eV, as a mean over polarisations (0.00 along a, 0.00 along b and 0.27 along c). The first transition at that point whose mean Kane energy is 1 eV or more lies 1.86 eV higher.", "Some polarisation reaches 1 per μm at 2.05 eV, and at 2.43 eV all of them do, a spread of 0.38 eV. By axis, it is first reached at 2.05 eV along a, 2.43 eV along b and 2.07 eV along c.", "Up to 9 eV, the mean ε₂, smoothed by 0.1 eV, has a peak of 11 at 6.1 eV.", "Light of 589 nm lies above the direct gap, so the index there is the real part of a complex one, which we haven't tested and which can change fast with the wavelength. The mean index rises by 0.1811 from 656 to 486 nm, for an Abbe number of 10.7, which doesn't count, since the crystal absorbs at or near those wavelengths.", "Sunlight (AM1.5G) offers 22.6 mA/cm² above the band gap of 1.69 eV, of which a film 500 nm thick on a mirror, with no reflection at its front, absorbs 13.3 by direct transitions. With only the radiative loss of a perfect absorber with that gap, a film's efficiency would be 16.8%."]}, "run_times": {"this_property": ["HSE06 single point with band energies (14 atoms, 96 k-points, bands at 3 k-points): 33 s on 32 vCPUs (Intel Xeon).", "r²SCAN single point with independent-particle optics (14 atoms, 80 k-points, 40-point k-mesh for the optics, 128 bands, k·p interpolation between the k-points): 65 s on 4 vCPUs (AMD EPYC).", "r²SCAN single point with independent-particle optics (14 atoms, 80 k-points, 1 k-point for the optics, 31 empty bands): 19 s on 4 vCPUs (AMD EPYC).", "Together these used 23 vCPU-minutes."]}}